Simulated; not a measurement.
{"fragment": "COOH", "formula": "CHO2", "covered_by": "Br*, 7 in the cell, or 6.3 a nm²", "face": "Mo(321)", "about": "Part of a network of reactions for the thermal atomic layer deposition of Mo on itself. The slab was cut from the crystal at rev-vdW-DF2's lattice (a = 3.149 Å), and is 8.2 Å thick, with its lowest 45% of atoms held. It has narrow (110) terraces, between close-packed steps. In rev-vdW-DF2's tests of this slab with Cl, CO and an adatom, a finer k-mesh than the energies' moved an energy of adsorption by up to 0.02 eV (0.9%), a wider cell (where the site was the same) by 0.010 eV (0.5%), and more held layers by 0.007 eV (0.4%), where the percentages are of those energies' mean size.", "method": "Plane-wave PAW DFT in our DFT code. rev-vdW-DF2 made the structures and vibrations, from starts that learned potentials proposed, and r²SCAN+rVV10, optB88-vdW and RPBE are single points on those structures. optB88-vdW is close kin to rev-vdW-DF2, so their agreement shows little. RPBE has no dispersion, so it binds large fragments too weakly, to the slab and to each other. A star marks what is adsorbed. Energies are electronic, with no zero-point energy unless they say so. PET-MAD ran with D3 dispersion. The slab is Mo66, with its lowest 30 atoms held, in a cell of 1.11 nm² by 25 Å, with a dipole correction. Its k-mesh is 2×2 shifted for structures and 3×3 for energies, which are extrapolated from a Gaussian smearing of 0.2 eV. Each energy had a search for lower electronic states. rev-vdW-DF2's also tested for a magnet, and the other methods have spin only where it found one. In a bond or a structure the slab's atoms are marked (s) and the layer's (l), and z is from the slab's highest atom under the layer alone. Atoms count as bonded within 1.22 times the sum of their covalent radii plus 0.1 Å, and hollows of different stacking aren't told apart. Wavenumbers are with the slab held still, so by the reduced mass the stretch of a bond to one of its atoms is too low, by up to about half where that atom is much the lighter. The layer is held still too, so the stretch of a heavy atom's bond to one of its light atoms can be several times too low. The layer's copies are spectators, and whatever the equation names is added to them. Every structure has that same count, which stay whole on the slab but are arranged anew, and its energy is taken against the layer alone, as its own search arranged it, which needn't be the lowest way. What is added can squeeze the spectators into the rest of a small cell, which can cost more than on a wide face at this coverage. Only a metal atom that is added, bare or in a complex, may bond to spectators, and not if one of its ligands is their like. Any other bond to one counts as another species, and so as another step. Whether such a layer would form, or last at a process's temperature, isn't tested here.", "the_layer_alone_in_rev-vdW-DF2": {"copies_by_their_bonds": {"Br to 3 Mo": 4, "Br to 2 Mo": 3}}, "known_errors": ["Against 9 binding energies of H, O and small molecules on Ru, Rh and Ir, derived from measurements, the mean absolute error was 0.33 eV (29% of the mean size) in rev-vdW-DF2, 0.49 (43%) in r²SCAN+rVV10, 0.33 (29%) in optB88-vdW and 0.29 (25%) in RPBE. In rev-vdW-DF2, all of them were too strong. RPBE's error is mostly that of NH₃ and two alkanes, which it binds too weakly or not at all. In rev-vdW-DF2, 7 differences between them of over 0.2 eV (0.61 on average) were 25% off, and 100% had the right sign. So rev-vdW-DF2 missed our pass mark (0.2 eV and 25%, with differences under 50% off and 85% right in sign). Trends between faces are barely tested. No measured case had a halogen, a precursor or a large ligand, or was on Mo or a compound.", "That check is of clean faces. Among spectators only two values were checked, water's binding among O on Ru and CO's barrier to burning among O on Rh (with 0.44 of a layer, against the measured 0.5), and the mean absolute error was 0.18 eV (20% of the mean size) in rev-vdW-DF2, 0.33 (37%) in r²SCAN+rVV10, 0.18 (21%) in optB88-vdW and 0.27 (30%) in RPBE. These are too few for a pass.", "A lower arrangement may exist. A fragment that is no step's reactant has seldom had such a start.", "Of 161 random states and tops on covered faces, a search twice as long from another seed found one lower by over 0.1 eV for 29 (18%), by 1.12 eV at most, and only a higher one for 25. It found one for 1 of the 2 that had none.", "In 14 random cases with no spin in the narrower cells, VASP's r²SCAN+rVV10 gave the saddles' heights over their two ends within 0.008 eV of this program's on average (1.0% of their mean size), and 0.04 eV at worst."], "search": "The learned potential PET-MAD relaxed 68 starts, and then 32 changes to the lowest. Some were set aside, as it bonded to a spectator (9 starts); it broke up (4 starts). Another learned potential relaxed the lowest again. DFT relaxed 5 of the proposed structures.", "reaction": "2 H2O(g) + CH4(g) → COOH* + 3.5 H2(g)", "its_energy_eV": {"covered": {"rev-vdW-DF2": 1.12, "r²SCAN+rVV10": 1.19, "optB88-vdW": 1.09, "RPBE": 2.32, "range": "1.23 eV, 86% of their mean size (0.10 eV without RPBE)", "signs": "agree"}, "clean": {"rev-vdW-DF2": 0.37, "r²SCAN+rVV10": 0.41, "optB88-vdW": 0.31, "RPBE": 1.22}}, "rise_from_the_clean_face_eV": {"rev-vdW-DF2": 0.75, "r²SCAN+rVV10": 0.77, "optB88-vdW": 0.78, "RPBE": 1.1, "range": "0.35 eV, 41% of their mean size (0.03 eV without RPBE)", "signs": "agree"}, "in_rev-vdW-DF2": {"bonded": "O to 2 Mo; C to 2 Mo", "bonded_on_the_clean_face": "O to 2 Mo; C to 2 Mo", "bonds_to_the_slab_Å": {"O1–Mo(s)": [2.15, 2.15], "C2–Mo(s)": [2.14, 2.51]}, "own_bonds_Å": {"O1–C2": 1.35, "C2–O3": 1.34, "O3–H4": 0.99}, "bader_charge_e": -0.8, "bader_charges_e": {"O1": -1.1, "C2": 0.81, "O3": -1.09, "H4": 0.57}, "work_function_eV": {"the_layer_alone": 4.72, "with_it": 4.86}, "wavenumbers_cm-1": "124 175 253 320 359 465 654 681 1003 1171 1280 3362", "to_the_nearest_spectators_Å": ["H4–Br(l) 2.41", "H4–Br(l) 3.00", "C2–Br(l) 3.11"], "structure_Å": "O1 0.00 0.00 1.55; C2 -0.74 -1.08 1.21; O3 -1.01 -1.80 2.30; H4 -1.57 -2.57 2.06; Mo(s) -0.64 1.37 0.01; Mo(s) 1.39 -0.54 0.00; Mo(s) -1.69 -1.06 -0.71; Br(l) -3.09 -4.44 2.00; Br(l) 0.28 -4.66 0.95; Br(l) -3.83 -0.90 0.93"}, "run_times": ["a search for a fragment's layers with the learned potential PET-MAD (80 atoms): 1,200 s on 16 vCPUs (AMD EPYC).", "anneals by molecular dynamics, and relaxations with a learned potential, and not DFT (73 atoms): 96 s on one shared H100.", "relaxations with a learned potential, and not DFT, 2 runs (73 to 77 atoms): 1 to 2 s each on one shared H100.", "rev-vdW-DF2 relaxation of a slab in our DFT code, 9 runs (73 to 77 atoms): 63 to 242 s each on 16 vCPUs (AMD EPYC, Intel Xeon).", "rev-vdW-DF2 single point on a slab in our DFT code, with a search for lower electronic states, 3 runs (73 to 77 atoms): 28 to 700 s each on 16 vCPUs (AMD EPYC, Intel Xeon).", "a search for a fragment's poses with the learned potential PET-MAD (70 atoms): 281 s on 16 vCPUs (AMD EPYC).", "a search for a fragment's poses among spectators with the learned potential PET-MAD (77 atoms): 205 s on 16 vCPUs (AMD EPYC).", "r²SCAN+rVV10 single point on a slab in our DFT code, with a search for lower electronic states, 2 runs (73 to 77 atoms): 160 to 178 s each on 16 vCPUs (AMD EPYC).", "optB88-vdW single point on a slab in our DFT code, with a search for lower electronic states, 2 runs (73 to 77 atoms): 55 to 58 s each on 16 vCPUs (AMD EPYC).", "RPBE single point on a slab in our DFT code, with a search for lower electronic states, 2 runs (73 to 77 atoms): 46 to 48 s each on 16 vCPUs (AMD EPYC).", "rev-vdW-DF2 force constants of an adsorbate by finite differences in our DFT code (77 atoms): 736 s on 16 vCPUs (Intel Xeon)."]}